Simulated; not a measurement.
{"fragment": "CH3CH(CH3)CH(CH3)CH3", "formula": "C6H14", "face": "Ru(10-11)", "about": "Part of a network of reactions for the thermal atomic layer deposition of Ru on itself. The slab was cut from the crystal at rev-vdW-DF2's lattice (a = 2.711, c = 4.276 Å), and is 6.5 Å thick, with its lowest 50% of atoms held. In rev-vdW-DF2 its surface energy is 10% above that of the lowest face that was tried, (0001). In rev-vdW-DF2's tests of this slab with Cl, CO and an adatom, a finer k-mesh than the energies' moved an energy of adsorption by up to 0.02 eV (1.0%), a wider cell (where the site was the same) by 0.008 eV (0.4%), and more held layers by 0.09 eV (4.8%), where the percentages are of those energies' mean size.", "method": "Plane-wave PAW DFT. rev-vdW-DF2 made the structures and vibrations, from starts that learned potentials proposed, and r²SCAN+rVV10, optB88-vdW and RPBE are single points on those structures. optB88-vdW is close kin to rev-vdW-DF2, so their agreement shows little, and RPBE has no dispersion, so it binds large fragments too weakly. A star marks what is adsorbed. Each fragment is alone in its cell on a clean face, where a film that grows is crowded and rough. Energies are electronic, with no zero-point energy unless they say so. The slab is Ru56, with its lowest 28 atoms held, in a cell of 0.93 nm² by 25 Å, with a dipole correction. Its k-mesh is 2×2 shifted for structures and 3×3 for energies, which are extrapolated from a Gaussian smearing of 0.2 eV. Each energy had a search for lower electronic states. rev-vdW-DF2's also tested for a magnet, and the other methods have spin only where it found one. Free molecules and solids were relaxed in rev-vdW-DF2 too, in cells and meshes of their own, and each method has one cutoff for them and the slab. Atoms count as bonded within 1.22 times the sum of their covalent radii plus 0.1 Å, and hollows of different stacking aren't told apart. Wavenumbers are with the slab held still, so by the reduced mass the stretch of a bond to one of its atoms is too low, by up to about half where that atom is much the lighter.", "search": "The learned potential PET-MAD relaxed 112 starts, which were made by docking it at random sites. It then tried 96 changes to the lowest. Another learned potential relaxed 144 more starts. DFT relaxed 5 of the proposed structures.", "known_errors": ["Against 9 binding energies of H, O and small molecules on Ru, Rh and Ir, derived from measurements, the mean absolute error was 0.33 eV (29% of the mean size) in rev-vdW-DF2, 0.49 (43%) in r²SCAN+rVV10, 0.33 (29%) in optB88-vdW and 0.29 (25%) in RPBE. In rev-vdW-DF2, all of them were too strong. RPBE's error is mostly that of NH₃ and two alkanes, which it binds too weakly or not at all. In rev-vdW-DF2, 7 differences between them of over 0.2 eV (0.61 on average) were 25% off, and 100% had the right sign. So rev-vdW-DF2 missed our pass mark (0.2 eV and 25%, with differences under 50% off and 85% right in sign). Trends between faces are barely tested. No measured case had a halogen, a precursor or a large ligand, or was on Mo or a compound.", "A random 75 early fragments were searched again, about three times as hard and from another seed. In rev-vdW-DF2 that found a state over 0.1 eV lower (3% of a mean formation energy) in 6 of them, by at most 0.8 eV. The larger ones among them had had about 50 to 65 starts on PET-MAD, where later ones have 112."], "adsorption_energy_eV": {"reaction": "CH3CH(CH3)CH(CH3)CH3(g) → CH3CH(CH3)CH(CH3)CH3*", "rev-vdW-DF2": -0.77, "r²SCAN+rVV10": -0.97, "optB88-vdW": -0.89, "RPBE": 0.33, "range": "1.30 eV, 176% of their mean size (0.20 eV without RPBE)", "signs": "differ, but only by RPBE's"}, "formation_energy_eV": {"reaction": "6 CH4(g) → CH3CH(CH3)CH(CH3)CH3* + 5 H2(g)", "rev-vdW-DF2": 2.4, "r²SCAN+rVV10": 2.62, "optB88-vdW": 2.28, "RPBE": 4.4, "range": "2.12 eV, 72% of their mean size (0.34 eV without RPBE)", "signs": "agree"}, "desorption": {"about": "Whole, by detailed balance with an ideal gas, assuming that every collision sticks with no barrier, on 15 sites a nm². It may react sooner. The adsorbate's atoms vibrate harmonically on a rigid slab, with imaginary modes and those under 50 cm⁻¹ raised to that, which understates the entropy of what is loosely bound.", "°C": [200, 300, 400], "rev-vdW-DF2_zero_point_change_on_adsorbing_eV": -0.06, "free_energy_of_adsorption_at_10_Pa_eV": {"rev-vdW-DF2": [0.38, 0.62, 0.86], "r²SCAN+rVV10": [0.18, 0.42, 0.66], "optB88-vdW": [0.26, 0.5, 0.74]}, "log10_rate_constant_per_s": {"rev-vdW-DF2": [8.0, 9.4, 10.3], "r²SCAN+rVV10": [5.9, 7.6, 8.8], "optB88-vdW": [6.7, 8.3, 9.4], "range": [2.1, 1.8, 1.5]}, "unbound_at_this_structure_or_too_weakly_bound_for_a_rate_in": ["RPBE"]}, "in_rev-vdW-DF2": {"bonded": "no bond to the slab", "bonds_to_the_slab_Å": "none, and the nearest contact is 2.02 Å", "own_bonds_Å": {"C1–C5": 1.53, "C5–C7": 1.53, "C5–C11": 1.54, "C11–H12": 1.14, "C11–C13": 1.53, "C11–C17": 1.53}, "bader_charge_e": 0.01, "bader_charges_e": {"C1": 0.01, "C5": 0.07, "C7": 0.01, "C11": 0.06, "C13": 0.02, "C17": 0.02}, "work_function_eV": {"clean": 5.2, "with_it": 4.38}, "largest_move_of_a_slab_atom_Å": 0.02, "wavenumbers_cm-1": "20 36 38 65 76 84 92 205 222 235 267 306 367 380 403 421 490 730 858 864 890 924 932 939 947 1047 1105 1116 1142 1151 1204 1208 1269 1283 1299 1345 1358 1365 1389 1415 1420 1432 1438 1440 1443 1463 2507 2668 2868 2891 2919 2925 2976 2977 2981 2988 3000 3014 3024 3037", "poses_and_their_eV_above_it_on_the_structures_mesh": [["no bond to the slab", 0.0], ["no bond to the slab", 0.04], ["no bond to the slab", 0.05], ["no bond to the slab", 0.08]], "structure_Å": "C1 0.00 0.00 3.65; H2 0.55 0.88 4.02; H3 0.35 -0.88 4.22; H4 0.29 -0.15 2.59; C5 -1.51 0.22 3.77; H6 -1.78 0.25 4.84; C7 -1.88 1.58 3.17; H8 -1.33 2.40 3.66; H9 -1.53 1.60 2.10; H10 -2.95 1.81 3.20; C11 -2.33 -0.93 3.15; H12 -2.15 -0.85 2.03; C13 -3.84 -0.79 3.38; H14 -4.38 -1.62 2.92; H15 -4.05 -0.80 4.47; H16 -4.25 0.14 2.96; C17 -1.86 -2.32 3.56; H18 -0.83 -2.52 3.25; H19 -2.50 -3.09 3.10; H20 -1.92 -2.44 4.66"}, "run_times": ["a search for a fragment's poses with the learned potential PET-MAD (76 atoms): 890 s on 16 vCPUs (Intel Xeon).", "relaxations with a learned potential, and not DFT (76 atoms): 30 s on one shared H100.", "rev-vdW-DF2 relaxation of a slab, 6 runs (56 to 76 atoms): 27 to 412 s each on 16 vCPUs (AMD EPYC, Intel Xeon).", "rev-vdW-DF2 single point on a slab, with a search for lower electronic states, 3 runs (56 to 76 atoms): 19 to 386 s each on 16 vCPUs (AMD EPYC, Intel Xeon).", "r²SCAN+rVV10 single point on a slab, with a search for lower electronic states, 2 runs (56 to 76 atoms): 107 to 181 s each on 16 vCPUs (AMD EPYC).", "optB88-vdW single point on a slab, with a search for lower electronic states, 2 runs (56 to 76 atoms): 68 to 84 s each on 16 vCPUs (Intel Xeon).", "RPBE single point on a slab, with a search for lower electronic states, 2 runs (56 to 76 atoms): 29 to 34 s each on 16 vCPUs (AMD EPYC).", "rev-vdW-DF2 force constants of an adsorbate by finite differences in the DFT code, 4 runs (76 atoms): 313 to 797 s each on 16 vCPUs (AMD EPYC, Intel Xeon)."]}